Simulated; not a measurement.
{"title": "Si in place of Sb, by its depth in AlSb(110)", "sort": "surface segregation", "process": "epitaxy on AlSb from the vapour, or its doping, pretreatment or contamination", "equation": "Si (deep) + Sb (shallow) → Si (shallow) + Sb (deep)", "surface": "AlSb(110): unreconstructed, and the face of cleavage rather than the usual one of growth. It is clean.", "series": [{"series": "surface segregation, as the crystal changes (dopant: Si; its sublattice: anion sites; face: (110); cover: none)", "what_changes": "the crystal", "here": "AlSb"}, {"series": "surface segregation, as its sublattice changes (dopant: Si; crystal: AlSb; face: (110); cover: none)", "what_changes": "its sublattice", "here": "anion sites"}, {"series": "surface segregation, as the dopant changes (its sublattice: anion sites; crystal: AlSb; face: (110); cover: none)", "what_changes": "the dopant", "here": "Si"}], "method": {"slab": "The slab has 9 atomic layers, and was built at the bulk's r²SCAN+rVV10 lattice constants. Its lowest layer is held, as is the underside's ending of H. The top's reconstruction and cover were chosen, and weren't tested against others. The dopant was relaxed from the lattice's sites, and from those with four neighbours in the lattice also with one bond stretched. No other form, such as an interstitial, was searched for. For this record DFT relaxed all but the 24 held atoms of the slab's 120 (Al₅₄SiSb₅₃H₁₂), in a periodic cell of 13.06 by 12.32 Å at 90° (1.61 nm²) that is 32.5 Å high.", "dft": "Plane-wave PAW DFT in our DFT code, with a cutoff of 510 eV (around which the plane waves fade out), a 2×2 mesh of k-points shifted from Γ by 0.5 and 0.5 of a step, Gaussian smearing of 0.02 eV and a dipole correction. Structures were converged on r²SCAN+rVV10's own forces, to 0.03 eV/Å unless a doubt says otherwise, by our optimiser, in which a learned potential only chooses the next point. Each energy is then a single point with a search for lower electronic states, magnetic ones included. The values in HSE06-D3(BJ), rev-vdW-DF2 and RPBE are such single points on r²SCAN+rVV10's structures, and not those methods' own minima or saddles. RPBE has no dispersion term, so can put a state that dispersion binds, as it does a large adsorbed molecule, far too high.", "search": "Each slab was relaxed by DFT from the built lattice, with no search for rebuilt forms, so a lower form may exist.", "warnings": "The optimiser's points go through the program's interface for dynamics, which can warn of a trajectory's energy whenever the search jumps to an unrelated structure. A real change of electronic state at a given structure shows against its single point, and is then listed as a doubt."}, "known_errors": ["This sort of step missed our check against measurements. Against 6 measured segregation enthalpies on Si(001) and Ge(001), r²SCAN+rVV10 was off by 0.29 eV on average (53% of their mean size), and too low in 4. On the same structures the error was 0.30 eV (53%) in HSE06-D3(BJ), 0.26 eV (47%) in rev-vdW-DF2, 0.28 eV (51%) in RPBE. Of 9 differences over 0.3 eV between those cases, r²SCAN+rVV10 had the right sign in 8, and was off by 0.39 eV (72%) on average. The references are all one laboratory's, from growth that may not have reached equilibrium, and no compound was checked.", "On our structures, mostly of non-metals, VASP's single points repeated 133 of r²SCAN+rVV10's barriers to 0.008 eV on average (1% of their mean size), and 159 reaction energies to 0.012 eV (1%). A finer k-mesh moved such values by under 0.01 eV on average (under 1%), and by 0.17 eV at most.", "Segregation energies can depend more on the k-mesh than that average, where the dopant gives a carrier. A dopant can also give its carrier to the surface's own states, and its energy then needn't have levelled off by the deep reference's layer.", "Energies are electronic ones, extrapolated to no smearing, with no zero-point, thermal or entropy terms and no spin–orbit coupling. They hold for this slab and coverage, and the slab's size wasn't varied for this case."], "values": [{"quantity": "segregation energy to the top atomic layer", "definition": "The neutral slab's energy with the Si atom there, less that with it in the sixth atomic layer, so it's negative where the shallower site is favoured. There is one Si atom to 161 Å² of the face, so neither state is the dilute bulk's.", "eV": {"r²SCAN+rVV10": 0.04, "HSE06-D3(BJ)": -0.29, "rev-vdW-DF2": 0.31, "RPBE": 0.32}, "agreement": "The slab's 3 methods with dispersion disagree on the sign, and span 0.60 eV. RPBE, without dispersion, has the same sign as r²SCAN+rVV10."}, {"quantity": "segregation energy to the second atomic layer", "definition": "As for the value before, at this site.", "eV": {"r²SCAN+rVV10": -0.06, "HSE06-D3(BJ)": -0.14, "rev-vdW-DF2": 0.0, "RPBE": 0.02}, "agreement": "The slab's 3 methods with dispersion span 0.14 eV."}, {"quantity": "segregation energy to the third atomic layer", "definition": "As for the value before, at this site.", "eV": {"r²SCAN+rVV10": 0.04, "HSE06-D3(BJ)": 0.02, "rev-vdW-DF2": 0.06, "RPBE": 0.08}, "agreement": "The slab's 3 methods with dispersion agree on the sign, and span 0.04 eV. RPBE, without dispersion, has the same sign as r²SCAN+rVV10."}, {"quantity": "segregation energy to the fourth atomic layer", "definition": "As for the value before, at this site.", "eV": {"r²SCAN+rVV10": -0.02, "HSE06-D3(BJ)": -0.04, "rev-vdW-DF2": -0.01, "RPBE": 0.0}, "agreement": "The slab's 3 methods with dispersion agree on the sign, and span 0.03 eV."}], "notes": ["HSE06-D3(BJ)'s values are less sure, since the program warned of the state “Si in the third atomic layer”, the state “Si in the fourth atomic layer” and the state “Si in the sixth atomic layer” (gap may close).", "In HSE06-D3(BJ) the atoms' moments differ much from r²SCAN+rVV10's in the state “Si in the sixth atomic layer”."], "states": {"about": "All of these are r²SCAN+rVV10's, unless a key names another method. An atom's number is its place in the cell, and a bonded neighbour is any atom within about 1.3 times the sum of the covalent radii, which at a saddle can be a mere contact. Atoms' moments are Hirshfeld's. A slab's gap and edges are those of the whole thin slab at its k-points, surface states and underside included, so they aren't the material's own. Those points omit Γ, so they can overstate even the slab's gap, and serve only to compare states. The dipole is the whole cell's, and is positive where its positive end is on top.", "each": [{"state": "Si in the top atomic layer", "formula": "Al₅₄SiSb₅₃H₁₂", "forms_relaxed_by_dft": 1, "bonded_neighbours_Å": {"Si4": "Al7 2.42, Al8 2.42, Al16 2.45"}, "bader_charges_e": {"Si4": -1.78}, "moments_muB": {"cell": 1.0, "Si4": 0.62}, "gap_eV": {"r²SCAN+rVV10": 1.05, "HSE06-D3(BJ)": 1.34}, "band_edges_from_the_vacuum_eV": {"r²SCAN+rVV10": {"highest_filled": -5.13, "lowest_empty": -4.08}, "HSE06-D3(BJ)": {"highest_filled": -5.26, "lowest_empty": -3.92}}, "dipole_e_Å": 0.18, "positions_Å": "Si4 2.18 4.65 24.60; Al7 -0.02 5.61 24.30; Al8 4.38 5.61 24.30; Al16 2.18 3.06 22.72"}, {"state": "Si in the second atomic layer", "formula": "Al₅₄SiSb₅₃H₁₂", "forms_relaxed_by_dft": 2, "bonded_neighbours_Å": {"Si20": "Al8 2.43, Al32 2.46, Al22 2.46, Al23 2.46"}, "bader_charges_e": {"Si20": -2.21}, "moments_muB": {"cell": 0.99}, "gap_eV": {"r²SCAN+rVV10": 0.07, "HSE06-D3(BJ)": 0.16}, "band_edges_from_the_vacuum_eV": {"HSE06-D3(BJ)": {"highest_filled": -5.42, "lowest_empty": -5.27}}, "dipole_e_Å": -0.03, "positions_Å": "Al8 4.35 5.87 24.07; Si20 4.35 7.73 22.51; Al22 2.32 9.10 22.73; Al23 6.39 9.10 22.73; Al32 4.35 6.20 20.58"}, {"state": "Si in the third atomic layer", "formula": "Al₅₄SiSb₅₃H₁₂", "forms_relaxed_by_dft": 2, "bonded_neighbours_Å": {"Si28": "Al40 2.45, Al31 2.46, Al32 2.46, Al16 2.47"}, "bader_charges_e": {"Si28": -2.23}, "moments_muB": {"cell": 0.64}, "gap_eV": {"r²SCAN+rVV10": 0.03, "HSE06-D3(BJ)": 0.08}, "dipole_e_Å": 0.02, "positions_Å": "Al16 2.18 3.22 22.53; Si28 2.18 4.56 20.45; Al31 0.17 5.98 20.43; Al32 4.19 5.98 20.43; Al40 2.18 3.14 18.46"}, {"state": "Si in the fourth atomic layer", "formula": "Al₅₄SiSb₅₃H₁₂", "forms_relaxed_by_dft": 2, "bonded_neighbours_Å": {"Si44": "Al56 2.44, Al32 2.45, Al46 2.46, Al47 2.46"}, "bader_charges_e": {"Si44": -2.24}, "gap_eV": {"r²SCAN+rVV10": 0.01, "HSE06-D3(BJ)": 0.07}, "dipole_e_Å": 0.09, "positions_Å": "Al32 4.36 6.23 20.25; Si44 4.36 7.64 18.24; Al46 2.35 9.05 18.29; Al47 6.37 9.05 18.29; Al56 4.36 6.21 16.26"}, {"state": "Si in the sixth atomic layer", "formula": "Al₅₄SiSb₅₃H₁₂", "forms_relaxed_by_dft": 2, "bonded_neighbours_Å": {"Si68": "Al80 2.45, Al56 2.45, Al70 2.46, Al71 2.46"}, "bader_charges_e": {"Si68": -2.25}, "gap_eV": {"r²SCAN+rVV10": 0.0, "HSE06-D3(BJ)": 0.07}, "dipole_e_Å": 0.25, "positions_Å": "Al56 4.36 6.22 15.91; Si68 4.35 7.62 13.91; Al70 2.35 9.04 13.90; Al71 6.37 9.04 13.90; Al80 4.36 6.20 11.92"}]}, "run_times": ["r²SCAN+rVV10 relaxation in our DFT code, with the learned potential PET-MAD choosing the steps, 9 runs (120 atoms): 284 to 1,285 s each on 32 vCPUs (AMD EPYC, Intel Xeon).", "r²SCAN+rVV10 single point in our DFT code, with a search for lower electronic states, 9 runs (120 atoms): 125 to 635 s each on 32 vCPUs (AMD EPYC, Intel Xeon).", "rev-vdW-DF2 single point in our DFT code, with a search for lower electronic states, 5 runs (120 atoms): 102 to 281 s each on 32 vCPUs (AMD EPYC, Intel Xeon).", "RPBE single point in our DFT code, with a search for lower electronic states, 5 runs (120 atoms): 102 to 461 s each on 32 vCPUs (AMD EPYC, Intel Xeon).", "HSE06-D3(BJ) single point in our DFT code, with a search for lower electronic states, 4 runs (120 atoms): 32 to 35 s each on one H100.", "HSE06-D3(BJ) single point in our DFT code, with a search for lower electronic states (120 atoms): 1,387 s on 32 vCPUs (Intel Xeon)."]}